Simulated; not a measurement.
{"formula": "Ba2Ti6O11N2", "space_group": "Cm", "property": "effective masses", "method": {"name": "r²SCAN without spin–orbit coupling or phonons, as the bare bands' conductivity masses, averaged over each edge's carriers at 300 K", "program": "The DFT code and BoltzTraP2 26.3.1"}, "notes": ["A carrier's mass is the harmonic mean over directions.", "The distance to the next band is the least at one k-point, among the states within 0.1 eV of the edge.", "A density-of-states mass gives the effective density of states at 300 K, and can lie under the conductivity mass where a band isn't parabolic.", "Values are capped at 50 mₑ. A heavier mass is only rough, and the interpolation's noise can make it far too light.", "Coordinates of k are in the reciprocal axes of the conventional cell.", "The remaining notes are on the crystal's structure and ground state.", "The gap in r²SCAN is typically 20 to 30% too narrow, by our tests."], "caution": "Some of these results are doubtful; see the notes after them.", "structure": {"cell": {"a": 15.396, "b": 3.874, "c": 9.194, "beta": 97.98}, "sites": [["Ba", "2a", 0, 0, 0], ["Ba", "2a", 0.099, 0, 0.5383], ["Ti", "2a", 0.3026, 0, 0.9843], ["Ti", "2a", 0.3832, 0, 0.3237], ["Ti", "2a", 0.435, 0, 0.6761], ["Ti", "2a", 0.6652, 0, 0.8581], ["Ti", "2a", 0.7226, 0, 0.2031], ["Ti", "2a", 0.7901, 0, 0.5362], ["O", "2a", 0.2546, 0, 0.1928], ["O", "2a", 0.3079, 0, 0.5186], ["O", "2a", 0.3838, 0, 0.8536], ["O", "2a", 0.4262, 0, 0.1552], ["O", "2a", 0.4762, 0, 0.4687], ["O", "2a", 0.6263, 0, 0.067], ["O", "2a", 0.6834, 0, 0.3806], ["O", "2a", 0.718, 0, 0.6711], ["O", "2a", 0.7952, 0, 0.0152], ["O", "2a", 0.8494, 0, 0.3356], ["O", "2a", 0.909, 0, 0.6475], ["N", "2a", 0.1918, 0, 0.8751], ["N", "2a", 0.549, 0, 0.7643]], "relaxed_in": "r²SCAN", "starting_structure": "a calculated one from the Alexandria database"}, "values": {"electron_mass_mₑ": 5.3, "electron_masses_by_direction_mₑ": {"along b": 1.9, "at 3° from c": 30, "at 3° from the normal to the bc plane": "over 50"}, "electron_density_of_states_mass_mₑ": 7.8, "effective_density_of_conduction_states_at_300_K_per_cm3": 5.5e+20, "conduction_bottom_at": "zone-boundary point k = (1, 0, −0.5)", "distance_to_the_next_conduction_band_eV": 0.06, "hole_mass_mₑ": 5.7, "hole_masses_by_direction_mₑ": {"along b": 2.3, "at 5° from a": 14, "at 5° from the normal to the ab plane": 48}, "hole_density_of_states_mass_mₑ": 4.9, "effective_density_of_valence_states_at_300_K_per_cm3": 2.7e+20, "valence_top_at": "Γ", "distance_to_the_next_valence_band_eV": 0.3}, "ground_state": {"method": "r²SCAN", "program": "dft", "energy_above_hull_meV_per_atom": 26, "magnetic_order": "none"}, "notes_on_the_results": {"notes": ["Electrons, whose edge lies at the zone-boundary point k = (1, 0, −0.5): 1.92 mₑ along b, 30.0 at 3° from c and 96 at 3° from the normal to the bc plane, with a harmonic mean of 5.32. Their density-of-states mass, with all bands and valleys, is 7.80 mₑ. At the edge's own wavevector, the next band lies 0.16 eV higher. Among the states within 0.1 eV of the edge, that vertical distance falls to about 0.06 eV.", "The remaining notes are on the crystal's structure and ground state.", "Another structure of this formula, one from the Materials Project in space group Cm too but with its atoms arranged differently, lies 10 meV per atom below the crystal."], "on_the_method": {"known_error": "We have no test on bands as narrow as its electrons' and holes', whose masses depend strongly on the functional, and whose real carriers often hop as small polarons."}}, "run_times": {"this_property": ["r²SCAN single point with band energies, 5 runs (21 atoms, 36 k-points): from 11 s (bands at 76 k-points) to 42 s (bands at 320 k-points) on 16 vCPUs (AMD EPYC), summing to 2.3 min.", "r²SCAN single point with band energies (21 atoms, 36 k-points, bands at 1 k-point): 17 s on 4 vCPUs (AMD EPYC).", "BoltzTraP2, band interpolation and Boltzmann transport (21 atoms, 7 bands, 400 irreducible k-points): 8 s on 4 vCPUs (AMD EPYC).", "Together these used 39 vCPU-minutes."]}}